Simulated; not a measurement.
{"property": "hyperfine couplings of a paramagnetic defect, as ESR and ENDOR would see them", "host": "hafnon, HfSiO₄", "formula": "HfSiO4", "defect": "P on a site of Si next to an interstitial H", "symbol": "P_Si–H_i", "charge": -1, "spin_S": "1/2", "method": "Every coupling is calculated by DFT, and not measured, in the plane-wave PAW program VASP 6.6.1 (a patched build), with the tensors as in Szász, Hornos, Marsman and Gali (Phys. Rev. B 88, 075202). Each is under its method's name: the screened hybrid HSE06; DD-PBE0, an unscreened hybrid with a share of 1/ε∞ = 0.269 of exact exchange (with ε∞ from r²SCAN in our DFT code); the meta-GGA r²SCAN; or the GGA PBEsol. With less exact exchange a trapped carrier tends to spread further. The cell has 180 sites, on r²SCAN's lattice from our DFT code, with the Γ point alone, a cutoff of 400 eV and the PAW files H, Hf_sv, O, P_GW and Si_GW. The starting structure and the spin came from an earlier search over sites, shapes and spins, in r²SCAN and HSE06 in our DFT code. HSE06 relaxed it at that spin, aiming at forces under 0.05 eV/Å. Each method was then made self-consistent at that one structure and spin, from HSE06's orbitals. The contact term includes VASP's perturbative term for the core's polarisation at O, which VASP finds with a GGA's potential in every method. It leaves out the frozen core's polarisation at Hf, P and Si. No quadrupole coupling is given for Hf, as the field gradient there depends too much on the PAW file or on spin–orbit coupling. The calculation is scalar-relativistic, with no spin–orbit coupling, and so has no g shift and no orbital term. It has no vibrations either. Nuclear spins, moments and abundances are from EasySpin's table, after Stone (IAEA INDC(NDS)-0658 and 0650).", "lab_check": "For nuclei other than transition-metal guests' own, the method passed its check against 73 measured couplings of 45 centres: HSE06's median error in a coupling's size was 7%, with 65 within 30%. DD-PBE0's was 7%, r²SCAN's 10% and PBEsol's 19%. HSE06's median error in 16 measured quadrupole couplings' sizes was 8%, and 58 of 71 centres had the point group of their source's model. Signs weren't checked, and many of the measured values were read from abstracts or from others' tables. Another 8 measured centres have no finished calculation.", "known_error": "In tests in HSE06 on a few centres, the largest coupling of the atom with the most spin changed by up to 7% in a cell twice as large (5 centres, in SiC, AlN, Si₃N₄ and HfO₂), by up to 3% with a higher cutoff and finer grids (9 centres), and by under 1% when relaxed further (10). In the first two of those tests, weaker couplings changed by up to 11% and 6%. All of those were at the Γ point. For five more centres in smaller cells of InGaZnO₄, In₂O₃ and ZnO, three of them at a mean-value point, the higher cutoff and finer grids changed none by over 4%. In narrower gaps the spin reaches further, and the errors are larger: for Se⁺ in Si, in PBEsol, 512 sites on a mesh changed the nearest Si's coupling by about 20%, and a weaker one by over a factor of two. Each PAW file was tested on a few small radicals or free ions, against all-electron X2C in PySCF in the same functional, with the coupling's operator by our own code. Each isotope below has VASP's error in a for the worst test with s-like spin, and for the worst with pure p or d spin, whose a comes from polarisation alone, where there was such a test. Those errors are percentages of the all-electron HSE06 value, and a positive one lies on the side away from zero. With p or d spin, much of r²SCAN's and PBEsol's difference from HSE06 in a is this error in the core's treatment, so b and the atoms' spins compare the functionals more fairly. The field gradients weren't tested in that way. Quadrupole couplings of B, Zn, Ga, Ge and In may be somewhat off. Searching 61 defects again, with three times the random moves, found a lower state at 7 of their 183 stable charges (4%).", "definitions": "Couplings are for H = S·A·I, with the state's whole spin S, and include the sign of the isotope's magnetic moment. The isotropic part a is the contact term. The axial part b is half of the dipolar principal value of largest size, so an axial tensor has a + 2b along its axis and a − b across it. At g = 2, 28.0 MHz splits a line by 1 mT. Vzz is the electric field gradient's principal value of largest size, and η is |Vxx − Vyy|/|Vzz|. In the methods other than HSE06, b and Vzz are from the principal values whose axes lie nearest to HSE06's. An atom's spin is the net spin, in electrons, of all the space that is nearer to it than to any other atom, so a vacancy's is shared among its neighbours. The parts by angular momentum are those within its PAW sphere, which misses much of a diffuse orbital and can take in some of a neighbour's. Places are in Å from the defect's middle. They and the axes are in the Cartesian frame of the primitive cell below. A small v is a vacancy.", "notes": ["In the search this charge was never the lowest, at any Fermi level in the gap, so it would be seen only out of equilibrium, as after light or irradiation."], "structure_in_HSE06": {"in_words": "One P lies 0.37 Å from a 4-fold site of Si, with 1 H at 1.40 Å and 4 O at 1.69 to 1.78 Å. One H lies between the sites, with 1 P at 1.40 Å, 1 Si at 2.06 Å and 5 O at 2.07 to 2.23 Å. Those two atoms are 1.40 Å apart.", "atoms_as_element_x_y_z_spin": ["P -0.15 0.61 0.30 0.44", "H 0.15 -0.61 -0.30 0.09", "O -1.49 0.84 -0.69 0.00", "O -0.75 -0.35 1.58 0.07", "O 0.81 1.29 -0.96 0.09", "O -0.46 2.01 1.37 0.10", "Si -0.41 -2.39 -1.17 0.00", "O 0.80 -2.57 -0.09 0.01", "O -0.40 -1.22 -2.31 0.01", "O -1.64 -2.42 -0.10 0.00", "Hf -0.45 -2.41 1.84 0.01", "Hf -0.39 0.92 -2.66 0.01", "O 2.84 -0.34 0.68 0.03"]}, "spin_on_all_atoms_by_element": {"HSE06": {"H": 0.09, "Hf": 0.07, "O": 0.38, "P": 0.44, "Si": 0.03}, "DD-PBE0": {"H": 0.09, "Hf": 0.06, "O": 0.38, "P": 0.44, "Si": 0.03}, "r²SCAN": {"H": 0.08, "Hf": 0.08, "O": 0.37, "P": 0.44, "Si": 0.03}, "PBEsol": {"H": 0.08, "Hf": 0.11, "O": 0.39, "P": 0.39, "Si": 0.03}}, "isotopes": {"³¹P": {"I": "1/2", "γ/2π_MHz/T": 17.251, "natural_abundance_percent": 100.0, "tests_on_radicals": {"with s-like spin": {"all_electron_a_in_HSE06_MHz": 1159, "VASP's_error_percent": {"HSE06": 2, "r²SCAN": -4, "PBEsol": 3}}, "with pure p spin": {"all_electron_a_in_HSE06_MHz": 131, "VASP's_error_percent": {"HSE06": 14, "r²SCAN": -21, "PBEsol": 31}}, "VASP's_error_in_b_in_HSE06_percent": -1}}, "¹H": {"I": "1/2", "γ/2π_MHz/T": 42.577, "natural_abundance_percent": 99.9885, "tests_on_radicals": {"with s-like spin": {"all_electron_a_in_HSE06_MHz": 1440, "VASP's_error_percent": {"HSE06": 0, "r²SCAN": 1, "PBEsol": 0}}}}, "¹⁷O": {"I": "5/2", "γ/2π_MHz/T": -5.774, "Q_barn": -0.0256, "natural_abundance_percent": 0.038, "tests_on_radicals": {"with s-like spin": {"all_electron_a_in_HSE06_MHz": -275, "VASP's_error_percent": {"HSE06": 3, "r²SCAN": 15, "PBEsol": 6}}, "with pure p spin": {"all_electron_a_in_HSE06_MHz": -58.8, "VASP's_error_percent": {"HSE06": 5, "r²SCAN": 69, "PBEsol": 19}}, "VASP's_error_in_b_in_HSE06_percent": 2}}, "¹⁷⁷Hf": {"I": "7/2", "γ/2π_MHz/T": 1.728, "Q_barn": 3.37, "natural_abundance_percent": 18.6, "tests_on_radicals": {"with pure d spin": "none", "with s-like spin": {"all_electron_a_in_HSE06_MHz": 511, "VASP's_error_percent": {"HSE06": 10, "r²SCAN": 10, "PBEsol": 12}}, "VASP's_error_in_b_in_HSE06_percent": -7}}, "²⁹Si": {"I": "1/2", "γ/2π_MHz/T": -8.465, "natural_abundance_percent": 4.6832, "tests_on_radicals": {"with s-like spin": {"all_electron_a_in_HSE06_MHz": -416, "VASP's_error_percent": {"HSE06": 1, "r²SCAN": -5, "PBEsol": 2}}, "with pure p spin": {"all_electron_a_in_HSE06_MHz": -145, "VASP's_error_percent": {"HSE06": 3, "r²SCAN": -15, "PBEsol": 8}}, "VASP's_error_in_b_in_HSE06_percent": -1}}}, "about_the_shells": "No symmetry was imposed on the runs. The approximate point group has those of the crystal's operations that keep the nearby atoms within 0.07 Å (0.2 Å in a flexible network, if its bonds match), and the main spins and their couplings within 15%, in HSE06 or on a mesh if one was run. Spins and tensors are averaged over it, since the supercell and its k-point often have less symmetry than the defect. Where they split like nuclei by more than that, the group found is too low. A shell is the nuclei of one element that lie about as far from the defect's middle and whose principal values match within about 5% of the largest, by symmetry or by chance. Its values are their mean, and its place, neighbours and axis are those of one of them. Only the defect's own atoms, those with the most spin and the most strongly coupled are given, and none that lies nearly as close to the defect's image in the next cell. The values are for one frozen structure, whose spin can be gathered on fewer atoms than ESR finds. A real centre that hops or tunnels between like distortions shows their average, and one on another of the host's sites may differ.", "approximate_point_group": "C1", "shells": [{"nucleus": "³¹P", "count": 1, "role": "the defect's own and the one with the most spin in HSE06", "place_Å": "-0.15 0.61 0.30", "neighbours": "1 H at 1.40 Å and 4 O at 1.69 to 1.78 Å", "spin_on_each_atom": {"HSE06": 0.441, "DD-PBE0": 0.444, "r²SCAN": 0.437, "PBEsol": 0.389}, "spin_in_its_sphere_in_HSE06": {"s": 0.106, "p": 0.169, "d": 0.048}, "isotropic_a_MHz": {"HSE06": 2359, "DD-PBE0": 2374, "r²SCAN": 2311, "PBEsol": 2131}, "axial_b_MHz": {"HSE06": 137, "DD-PBE0": 139, "r²SCAN": 136, "PBEsol": 116}, "principal_values_in_HSE06_MHz": [2633, 2223, 2220], "axis_of_b_in_HSE06": "0.83 0.14 0.55"}, {"nucleus": "¹H", "count": 1, "role": "the defect's own", "place_Å": "0.15 -0.61 -0.30", "from_the_nearest_atom_with_the_most_spin_Å": 1.4, "neighbours": "1 P at 1.40 Å", "spin_on_each_atom": {"HSE06": 0.085, "DD-PBE0": 0.086, "r²SCAN": 0.079, "PBEsol": 0.081}, "spin_in_its_sphere_in_HSE06": {"s": 0.023, "p": 0.001}, "isotropic_a_MHz": {"HSE06": 94.8, "DD-PBE0": 95.9, "r²SCAN": 90.6, "PBEsol": 84.7}, "axial_b_MHz": {"HSE06": 7.01, "DD-PBE0": 7.02, "r²SCAN": 7.08, "PBEsol": 6.6}, "principal_values_in_HSE06_MHz": [109, 88.4, 87.3], "axis_of_b_in_HSE06": "0.38 0.71 0.59"}, {"nucleus": "¹⁷O", "count": 1, "place_Å": "-0.46 2.01 1.37", "from_the_nearest_atom_with_the_most_spin_Å": 1.78, "neighbours": "1 P at 1.78 Å and 2 Hf at 2.09 to 2.23 Å", "spin_on_each_atom": {"HSE06": 0.096, "DD-PBE0": 0.097, "r²SCAN": 0.091, "PBEsol": 0.09}, "spin_in_its_sphere_in_HSE06": {"s": 0.012, "p": 0.056}, "isotropic_a_MHz": {"HSE06": -110, "DD-PBE0": -111, "r²SCAN": -110, "PBEsol": -101}, "core's_part_of_a_in_HSE06_MHz": 8.34, "axial_b_MHz": {"HSE06": -12.4, "DD-PBE0": -12.6, "r²SCAN": -11.8, "PBEsol": -10.8}, "principal_values_in_HSE06_MHz": [-135, -98.0, -97.4], "axis_of_b_in_HSE06": "-0.60 0.67 0.43", "quadrupole_coupling_eQVzz/h_MHz": {"HSE06": -5.14, "DD-PBE0": -5.13, "r²SCAN": -5.02, "PBEsol": -4.83}, "η_in_HSE06": 0.51}, {"nucleus": "¹⁷O", "count": 1, "place_Å": "0.81 1.29 -0.96", "from_the_nearest_atom_with_the_most_spin_Å": 1.73, "neighbours": "1 P at 1.73 Å and 2 Hf at 2.09 to 2.12 Å", "spin_on_each_atom": {"HSE06": 0.09, "DD-PBE0": 0.091, "r²SCAN": 0.088, "PBEsol": 0.085}, "spin_in_its_sphere_in_HSE06": {"s": 0.008, "p": 0.059}, "isotropic_a_MHz": {"HSE06": -74.6, "DD-PBE0": -75.2, "r²SCAN": -76.8, "PBEsol": -65.9}, "core's_part_of_a_in_HSE06_MHz": 9.56, "axial_b_MHz": {"HSE06": -13.1, "DD-PBE0": -13.3, "r²SCAN": -12.9, "PBEsol": -11.7}, "principal_values_in_HSE06_MHz": [-101, -61.7, -61.2], "axis_of_b_in_HSE06": "-0.09 -0.16 0.98", "quadrupole_coupling_eQVzz/h_MHz": {"HSE06": -3.68, "DD-PBE0": -3.68, "r²SCAN": -3.62, "PBEsol": -3.47}, "η_in_HSE06": 0.93}, {"nucleus": "¹⁷O", "count": 1, "place_Å": "-0.75 -0.35 1.58", "from_the_nearest_atom_with_the_most_spin_Å": 1.7, "neighbours": "1 P at 1.70 Å and 2 Hf at 2.10 to 2.11 Å", "spin_on_each_atom": {"HSE06": 0.071, "DD-PBE0": 0.072, "r²SCAN": 0.069, "PBEsol": 0.066}, "spin_in_its_sphere_in_HSE06": {"s": 0.004, "p": 0.044}, "isotropic_a_MHz": {"HSE06": -31.3, "DD-PBE0": -31.9, "r²SCAN": -34.3, "PBEsol": -24.4}, "core's_part_of_a_in_HSE06_MHz": 7.88, "axial_b_MHz": {"HSE06": -10.6, "DD-PBE0": -10.8, "r²SCAN": -10.5, "PBEsol": -9.15}, "principal_values_in_HSE06_MHz": [-52.6, -20.9, -20.4], "axis_of_b_in_HSE06": "0.83 0.47 -0.31", "quadrupole_coupling_eQVzz/h_MHz": {"HSE06": -3.71, "DD-PBE0": -3.72, "r²SCAN": -3.6, "PBEsol": -3.41}, "η_in_HSE06": 0.49}, {"nucleus": "¹⁷O", "count": 1, "place_Å": "2.84 -0.34 0.68", "from_the_nearest_atom_with_the_most_spin_Å": 3.17, "neighbours": "1 Si at 1.63 Å and 2 Hf at 2.12 to 2.27 Å", "spin_on_each_atom": {"HSE06": 0.031, "DD-PBE0": 0.031, "r²SCAN": 0.03, "PBEsol": 0.03}, "spin_in_its_sphere_in_HSE06": {"s": 0.002, "p": 0.013}, "isotropic_a_MHz": {"HSE06": -19.1, "DD-PBE0": -19.1, "r²SCAN": -20.2, "PBEsol": -19.7}, "core's_part_of_a_in_HSE06_MHz": 2.06, "axial_b_MHz": {"HSE06": -3.11, "DD-PBE0": -3.15, "r²SCAN": -3.35, "PBEsol": -3.0}, "principal_values_in_HSE06_MHz": [-25.3, -16.0, -15.9], "axis_of_b_in_HSE06": "0.94 -0.33 -0.06", "quadrupole_coupling_eQVzz/h_MHz": {"HSE06": -2.76, "DD-PBE0": -2.76, "r²SCAN": -2.57, "PBEsol": -2.45}, "η_in_HSE06": 0.94}, {"nucleus": "¹⁷⁷Hf", "count": 1, "place_Å": "-0.42 4.06 1.78", "from_the_nearest_atom_with_the_most_spin_Å": 3.76, "neighbours": "8 O at 2.09 to 2.33 Å", "spin_on_each_atom": {"HSE06": 0.028, "DD-PBE0": 0.026, "r²SCAN": 0.034, "PBEsol": 0.042}, "spin_in_its_sphere_in_HSE06": {"s": 0.001, "p": 0.001, "d": 0.027}, "isotropic_a_MHz": {"HSE06": 13.5, "DD-PBE0": 13.8, "r²SCAN": 9.2, "PBEsol": 13.3}, "axial_b_MHz": {"HSE06": 1.49, "DD-PBE0": 1.47, "r²SCAN": 1.4, "PBEsol": 1.99}, "principal_values_in_HSE06_MHz": [16.5, 12.2, 11.8], "axis_of_b_in_HSE06": "0.43 0.90 0.10"}, {"nucleus": "²⁹Si", "count": 1, "place_Å": "2.81 0.87 1.78", "from_the_nearest_atom_with_the_most_spin_Å": 3.32, "neighbours": "4 O at 1.63 to 1.64 Å", "spin_on_each_atom": {"HSE06": 0.02, "DD-PBE0": 0.02, "r²SCAN": 0.018, "PBEsol": 0.021}, "spin_in_its_sphere_in_HSE06": {"p": 0.001, "d": 0.001}, "isotropic_a_MHz": {"HSE06": 2.33, "DD-PBE0": 2.63, "r²SCAN": 0.51, "PBEsol": -0.27}, "axial_b_MHz": {"HSE06": -1.14, "DD-PBE0": -1.12, "r²SCAN": -1.1, "PBEsol": -1.27}, "principal_values_in_HSE06_MHz": [3.5, 3.43, 0.05], "axis_of_b_in_HSE06": "0.87 0.04 0.49"}], "agreement_between_methods": {"about": "Each is against HSE06. The overlap is 1 − Σ|s − s′|/Σ(|s| + |s′|) over all atoms, and is 1 where their spins are the same. The counts and the mean are over the shells above that have a principal value of 5 MHz or more in HSE06, and the mean is of the changes' sizes, in the principal value whose axis lies nearest to that of HSE06's largest. DD-PBE0 has nearly HSE06's share of exact exchange in this host, so their agreement is little test.", "DD-PBE0": {"overlap_of_the_atoms'_spins": 0.99, "shells_with_the_same_sign_of_a": "7 of 7", "same_strongest_shell": true, "mean_change_in_the_largest_principal_value_percent": 1}, "r²SCAN": {"overlap_of_the_atoms'_spins": 0.98, "shells_with_the_same_sign_of_a": "7 of 7", "same_strongest_shell": true, "mean_change_in_the_largest_principal_value_percent": 7}, "PBEsol": {"overlap_of_the_atoms'_spins": 0.93, "shells_with_the_same_sign_of_a": "7 of 7", "same_strongest_shell": true, "mean_change_in_the_largest_principal_value_percent": 9}}, "host_crystal": {"space_group": "I4_1/amd", "primitive_cell_Å": ["3.2906 3.2906 2.9854", "-3.2906 -3.2906 2.9854", "3.2906 -3.2906 -2.9854"], "supercell_matrix": [[3, 1, 1], [-1, 0, 2], [-2, -3, -2]], "nearest_image_Å": 13.7}, "run_times": ["a rough start in PBEsol or PBEsol+U, an HSE06 relaxation, and the couplings in HSE06 and then in the three other methods, in VASP (181 atoms): 8,735 s on 16 vCPUs (Intel Xeon)."]}